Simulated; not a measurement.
{"formula": "Eu2PdAuIn4", "space_group": "Amm2", "property": "Mössbauer parameters", "of": {"nucleus": "197Au"}, "method": {"name": "r²SCAN", "program": "dft", "known_error": "Those of linear gold(I) were 11 to 38% too small, and those of square-planar gold(III) up to 1.9 mm/s off, most of all where the measured one is near zero. These runs use the DFT code's usual PAW data, as the ground state did."}, "notes": ["The hyperfine field rests on the calculated magnetic order, leaves out its orbital and dipolar parts, which can be as large, and isn't given as a value. It has hardly been tested at this nucleus, and may be several times off.", "Spin–orbit coupling is left out, which can move the gradients at and beside Eu, Au and In. In our tests it moved some heavy elements' by next to nothing, and Bi's in Bi₂Se₃ by over half.", "The gradients are those of the magnetic state, whose order, uneven filling of the orbitals or slight distortion can give a site a gradient or an asymmetry that the structure's symmetry forbids.", "The line was fitted to shifts from −1.47 to +2.45 mm/s, so one outside that range may be further off.", "The remaining notes are on the crystal's structure and ground state.", "r²SCAN puts Eu's filled 4f levels too high, which narrows the gap of a compound of divalent Eu or closes it, and its volume can be 5% too small.", "r²SCAN can choose the wrong magnetic order in a metal."], "caution": "The crystal's structure or ground state is in some doubt; see the notes after the results.", "values": {"sites": {"Au": {"isomer_shift_mm_per_s": null, "quadrupole_splitting_mm_per_s": -0.9, "Vzz_1e21_V_per_m2": -8.39, "asymmetry": 0.27, "Vzz_axis": "along b", "contact_hyperfine_field_T": null}}}, "structure": {"cell": {"a": 7.71, "b": 4.595, "c": 10.894}, "sites": [["Eu", "2a", 0, 0, 0], ["Eu", "2b", 0.5, 0, 0.1396], ["Pd", "2a", 0, 0, 0.2817], ["Au", "2b", 0.5, 0, 0.853], ["In", "4c", 0.1938, 0, 0.7097], ["In", "4c", 0.2982, 0, 0.4263]], "relaxed_in": "r²SCAN", "starting_structure": "a calculated one from the Open Quantum Materials Database"}, "ground_state": {"method": "r²SCAN", "program": "dft", "energy_above_hull_meV_per_atom": 3, "magnetic_order": "ferromagnetic"}, "notes_on_the_results": {"notes": ["The parameters are for atoms at rest. Velocities are for the γ ray of 77.3 keV. The splitting has the sign of eQVzz, for the ground level's tabulated quadrupole moment Q of +547 mb (Stone, IAEA, INDC(NDS)-0833, 2021).", "At Au the isomer shift comes out as +3.86 mm/s.", "At Au the calculation gives a contact hyperfine field of −32.2 T, counted as positive along the crystal's net spin moment.", "By Löwdin's projections in the DFT code, Au's d orbitals hold 9.58 electrons, and dxy + dx²−y² − (dxz + dyz)/2 − dz² is −0.01, with z along the axis of Vzz. These counts move charge from anions to cations, so they compare only between sites with like neighbours, and to about 0.03 electron. A positive imbalance makes Vzz more positive, but uneven p orbitals, which aren't counted, often outweigh it.", "The isomer shift is against a source in Pt, from the density at the nucleus by a straight line that is fitted to the measured shifts of 12 sites. It misses those by nearly a fifth of their range, so the shift isn't given as a value.", "The remaining notes are on the crystal's structure and ground state.", "Spin–orbit coupling takes the ground state's density of states at the Fermi level from 0.62 to 0.84 per eV per atom. So large a change may come from a sharp peak, and is then unreliable."]}, "run_times": {"this_property": ["r²SCAN single point with electric field gradients (8 atoms, 2,160 k-points, spin-polarised): 4.1 min on 16 vCPUs (Intel Xeon).", "r²SCAN single point with electric field gradients on a coarser k-mesh as a check (8 atoms, 960 k-points, spin-polarised): 2.1 min on 16 vCPUs (Intel Xeon).", "r²SCAN single point (8 atoms, 576 k-points, spin-polarised): 42 s on 16 vCPUs (AMD EPYC).", "Together these used 1.8 vCPU-hours."]}}